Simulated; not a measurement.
{"series": "Ions by the loss of Me from GeHₙMe, in the gas", "what_changes": "the number of H ligands, n", "about": "These values are gathered from the members' own records, and the series may have further members that aren't given here. A pair of members is compared in the methods that have both. The methods disagree on it if two put it in opposite orders, each by more than any stated margin, and it's otherwise too close to tell if one is within that margin. Signs are counted likewise. A percentage is null where the mean size is within the margin. Agreement between methods doesn't show that they're right.", "quantities": [{"quantity": "the threshold at 0 K of dissociative attachment, with the electron on what is lost, in eV", "methods_and_checks": ["A threshold is the least energy that an electron has to bring for the parts at rest, with no barrier or resonance calculated, and a negative one means that the step gives out energy. Single points in PySCF, in a triple-zeta basis with diffuse functions (quadruple zeta for CCSD(T)), on ωB97X-D3(BJ) structures, with a shared spin–orbit shift and, unless the value is vertical, zero-point energy. A member may never have been made. Each ion has the lowest form that any start reached. Other isomers weren't searched for, and may lie lower. Thresholds of attachment aren't checked against measurements."], "members": [{"member": "e⁻ + GeMe → Ge + CH3⁻", "note": "One determinant may give only part of the spin–orbit lowering of the free Ge, so thresholds that produce it may be too high.", "ωB97M-V": 2.56, "PBE0-D3(BJ)": 2.67, "r²SCAN-D4": 2.63, "B2GP-PLYP-D3(BJ)": 2.61, "CCSD(T)": 2.51}, {"member": "e⁻ + GeHMe → GeH + CH3⁻", "ωB97M-V": 2.64, "PBE0-D3(BJ)": 2.72, "r²SCAN-D4": 2.64, "B2GP-PLYP-D3(BJ)": 2.69, "CCSD(T)": 2.63}, {"member": "e⁻ + GeH2Me → GeH2 + CH3⁻", "ωB97M-V": 2.04, "PBE0-D3(BJ)": 2.3, "r²SCAN-D4": 2.32, "B2GP-PLYP-D3(BJ)": 2.2, "CCSD(T)": 2.09}, {"member": "e⁻ + GeH3Me → GeH3 + CH3⁻", "ωB97M-V": 3.25, "PBE0-D3(BJ)": 3.32, "r²SCAN-D4": 3.19, "B2GP-PLYP-D3(BJ)": 3.33, "CCSD(T)": 3.27}], "agreement": {"margin": 0.05, "all methods": {"on_each_member's_sign": {"agree": 4, "disagree": 0}, "on_each_pair's_order": {"agree": 5, "disagree": 0, "too_close_to_tell": 1}}, "PBE0-D3(BJ) against ωB97M-V": {"on_each_member's_sign": {"agree": 4, "disagree": 0}, "on_each_pair's_order": {"agree": 5, "disagree": 0, "too_close_to_tell": 1}, "mean_difference": 0.13, "mean_absolute_difference_as_percent_of_the_mean_size": 5.0, "mean_absolute_difference_in_changes_between_members_as_percent_of_their_mean_size": 16.2}, "r²SCAN-D4 against ωB97M-V": {"on_each_member's_sign": {"agree": 4, "disagree": 0}, "on_each_pair's_order": {"agree": 5, "disagree": 0, "too_close_to_tell": 1}, "mean_difference": 0.0725, "mean_absolute_difference_as_percent_of_the_mean_size": 3.9, "mean_absolute_difference_in_changes_between_members_as_percent_of_their_mean_size": 29.4}, "B2GP-PLYP-D3(BJ) against ωB97M-V": {"on_each_member's_sign": {"agree": 4, "disagree": 0}, "on_each_pair's_order": {"agree": 6, "disagree": 0}, "mean_difference": 0.085, "mean_absolute_difference_as_percent_of_the_mean_size": 3.2, "mean_absolute_difference_in_changes_between_members_as_percent_of_their_mean_size": 9.7}, "CCSD(T) against ωB97M-V": {"on_each_member's_sign": {"agree": 4, "disagree": 0}, "on_each_pair's_order": {"agree": 6, "disagree": 0}, "mean_difference": 0.0025, "mean_absolute_difference_as_percent_of_the_mean_size": 1.2, "mean_absolute_difference_in_changes_between_members_as_percent_of_their_mean_size": 8.9}}}, {"quantity": "the threshold at 0 K of dissociative ionisation, in eV", "methods_and_checks": ["A threshold is the least energy that an electron has to bring for the parts at rest, with no barrier or resonance calculated, and a negative one means that the step gives out energy. Single points in PySCF, in a triple-zeta basis with diffuse functions (quadruple zeta for CCSD(T)), on ωB97X-D3(BJ) structures, with a shared spin–orbit shift and, unless the value is vertical, zero-point energy. A member may never have been made. Each ion has the lowest form that any start reached. Other isomers weren't searched for, and may lie lower. The check that follows covers only the members that are marked as within it. On 16 measured thresholds of dissociative ionisation (of halomethanes, three hydrides and three carbonyls), ωB97M-V is off by a mean of 0.25 eV (2.1%), which passes the limit of 3% that was set beforehand, as do its trends."], "members": [{"member": "e⁻ + GeMe → Ge⁺ + CH3 + 2 e⁻", "ωB97M-V": 10.27, "PBE0-D3(BJ)": 10.42, "r²SCAN-D4": 10.45, "B2GP-PLYP-D3(BJ)": 10.28, "CCSD(T)": 10.35}, {"member": "e⁻ + GeHMe → GeH⁺ + CH3 + 2 e⁻", "ωB97M-V": 10.37, "PBE0-D3(BJ)": 10.49, "r²SCAN-D4": 10.5, "B2GP-PLYP-D3(BJ)": 10.38, "CCSD(T)": 10.45}, {"member": "e⁻ + GeH2Me → GeH2⁺ (as loosely held pieces) + CH3 + 2 e⁻", "note": "GeH2⁺ has 2 stretched or broken Ge–H bonds (2.19 Å) and 1 new H–H contact at a bonding distance (0.77 Å). Without the long bonds, its pieces are Ge (Hirshfeld charge +0.82) and H2 (Hirshfeld charge +0.18). So this value isn't comparable with an intact ion's.", "ωB97M-V": 10.83, "PBE0-D3(BJ)": 11.03, "r²SCAN-D4": 11.09, "B2GP-PLYP-D3(BJ)": 10.9, "CCSD(T)": 11.03}, {"member": "e⁻ + GeH3Me → GeH3⁺ + CH3 + 2 e⁻", "ωB97M-V": 11.2, "PBE0-D3(BJ)": 11.25, "r²SCAN-D4": 11.22, "B2GP-PLYP-D3(BJ)": 11.18, "CCSD(T)": 11.3}], "agreement": {"margin": 0.05, "all methods": {"on_each_member's_sign": {"agree": 4, "disagree": 0}, "on_each_pair's_order": {"agree": 5, "disagree": 0, "too_close_to_tell": 1}}, "PBE0-D3(BJ) against ωB97M-V": {"on_each_member's_sign": {"agree": 4, "disagree": 0}, "on_each_pair's_order": {"agree": 6, "disagree": 0}, "mean_difference": 0.13, "mean_absolute_difference_as_percent_of_the_mean_size": 1.2, "mean_absolute_difference_in_changes_between_members_as_percent_of_their_mean_size": 14.8}, "r²SCAN-D4 against ωB97M-V": {"on_each_member's_sign": {"agree": 4, "disagree": 0}, "on_each_pair's_order": {"agree": 5, "disagree": 0, "too_close_to_tell": 1}, "mean_difference": 0.148, "mean_absolute_difference_as_percent_of_the_mean_size": 1.4, "mean_absolute_difference_in_changes_between_members_as_percent_of_their_mean_size": 23.7}, "B2GP-PLYP-D3(BJ) against ωB97M-V": {"on_each_member's_sign": {"agree": 4, "disagree": 0}, "on_each_pair's_order": {"agree": 6, "disagree": 0}, "mean_difference": 0.0175, "mean_absolute_difference_as_percent_of_the_mean_size": 0.3, "mean_absolute_difference_in_changes_between_members_as_percent_of_their_mean_size": 8.3}, "CCSD(T) against ωB97M-V": {"on_each_member's_sign": {"agree": 4, "disagree": 0}, "on_each_pair's_order": {"agree": 6, "disagree": 0}, "mean_difference": 0.115, "mean_absolute_difference_as_percent_of_the_mean_size": 1.1, "mean_absolute_difference_in_changes_between_members_as_percent_of_their_mean_size": 11.7}}}, {"quantity": "the threshold at 0 K of dissociative attachment, with the electron on what remains, in eV", "methods_and_checks": ["A threshold is the least energy that an electron has to bring for the parts at rest, with no barrier or resonance calculated, and a negative one means that the step gives out energy. Single points in PySCF, in a triple-zeta basis with diffuse functions (quadruple zeta for CCSD(T)), on ωB97X-D3(BJ) structures, with a shared spin–orbit shift and, unless the value is vertical, zero-point energy. A member may never have been made. Each ion has the lowest form that any start reached. Other isomers weren't searched for, and may lie lower. Thresholds of attachment aren't checked against measurements."], "members": [{"member": "e⁻ + GeMe → Ge⁻ + CH3", "ωB97M-V": 1.45, "PBE0-D3(BJ)": 1.28, "r²SCAN-D4": 1.06, "B2GP-PLYP-D3(BJ)": 1.4, "CCSD(T)": 1.28}, {"member": "e⁻ + GeHMe → GeH⁻ + CH3", "ωB97M-V": 1.63, "PBE0-D3(BJ)": 1.43, "r²SCAN-D4": 1.16, "B2GP-PLYP-D3(BJ)": 1.57, "CCSD(T)": 1.52}, {"member": "e⁻ + GeH2Me → GeH2⁻ + CH3", "ωB97M-V": 1.08, "PBE0-D3(BJ)": 1.07, "r²SCAN-D4": 0.89, "B2GP-PLYP-D3(BJ)": 1.13, "CCSD(T)": 1.08}, {"member": "e⁻ + GeH3Me → GeH3⁻ + CH3", "ωB97M-V": 1.68, "PBE0-D3(BJ)": 1.67, "r²SCAN-D4": 1.48, "B2GP-PLYP-D3(BJ)": 1.76, "CCSD(T)": 1.71}], "agreement": {"margin": 0.05, "all methods": {"on_each_member's_sign": {"agree": 4, "disagree": 0}, "on_each_pair's_order": {"agree": 5, "disagree": 0, "too_close_to_tell": 1}}, "PBE0-D3(BJ) against ωB97M-V": {"on_each_member's_sign": {"agree": 4, "disagree": 0}, "on_each_pair's_order": {"agree": 5, "disagree": 0, "too_close_to_tell": 1}, "mean_difference": -0.0975, "mean_absolute_difference_as_percent_of_the_mean_size": 6.7, "mean_absolute_difference_in_changes_between_members_as_percent_of_their_mean_size": 36.9}, "r²SCAN-D4 against ωB97M-V": {"on_each_member's_sign": {"agree": 4, "disagree": 0}, "on_each_pair's_order": {"agree": 5, "disagree": 0, "too_close_to_tell": 1}, "mean_difference": -0.312, "mean_absolute_difference_as_percent_of_the_mean_size": 21.4, "mean_absolute_difference_in_changes_between_members_as_percent_of_their_mean_size": 52.0}, "B2GP-PLYP-D3(BJ) against ωB97M-V": {"on_each_member's_sign": {"agree": 4, "disagree": 0}, "on_each_pair's_order": {"agree": 5, "disagree": 0, "too_close_to_tell": 1}, "mean_difference": 0.005, "mean_absolute_difference_as_percent_of_the_mean_size": 4.1, "mean_absolute_difference_in_changes_between_members_as_percent_of_their_mean_size": 26.3}, "CCSD(T) against ωB97M-V": {"on_each_member's_sign": {"agree": 4, "disagree": 0}, "on_each_pair's_order": {"agree": 5, "disagree": 0, "too_close_to_tell": 1}, "mean_difference": -0.0625, "mean_absolute_difference_as_percent_of_the_mean_size": 5.3, "mean_absolute_difference_in_changes_between_members_as_percent_of_their_mean_size": 35.9}}}]}